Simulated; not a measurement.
{"formula": "LaMgBi2", "space_group": "P4/nmm", "property": "plasma frequency and Fermi velocity", "method": {"name": "r²SCAN+rVV10", "program": "The DFT code and BoltzTraP2 26.3.1", "known_error": "In our tests on 28 metals, its plasma frequencies missed the measured ones by 13% in the median and were mostly too high, most of all in the magnets Fe and FeSn, at 1.7 and 2.6 times the measured."}, "notes": ["BoltzTraP2 interpolated the bands from 225 irreducible k-points. The sums over the Fermi surface are at 300 K, without spin–orbit coupling. The plasma frequency is Drude's, unscreened. All electrons are taken to have one mean free path λ, which isn't calculated. Correlations that make electrons heavier are left out.", "These are the figures of the magnetic order that is given, and can change much with that order.", "The remaining notes are on the crystal's structure and ground state.", "r²SCAN+rVV10 can give a metal moments that are too large, or that the real one lacks, and can choose the wrong order."], "structure": {"origin_choice": 2, "cell": {"a": 4.591, "c": 11.305}, "sites": [["La", "2c", 0.25, 0.25, 0.2794], ["Mg", "2a", 0.75, 0.25, 0], ["Bi", "2b", 0.75, 0.25, 0.5], ["Bi", "2c", 0.25, 0.25, 0.8258]], "relaxed_in": "r²SCAN+rVV10", "starting_structure": "a calculated one from the Alexandria database"}, "values": {"plasma_frequency_eV": 3.77, "rms_fermi_velocity_1e5_m_per_s": 6.78, "resistivity_times_mean_free_path_1e-16_ohm_m2": 26.1, "lowest_plasma_frequency_eV": 2.27, "highest_plasma_frequency_eV": 4.33, "resistivity_times_mean_free_path_along_best_axis_1e-16_ohm_m2": 21.5, "resistivity_times_mean_free_path_along_worst_axis_1e-16_ohm_m2": 45.8, "spin_polarisation_of_current_percent": 4}, "ground_state": {"method": "r²SCAN+rVV10", "program": "dft", "energy_above_hull_meV_per_atom": 48, "magnetic_order": "ferromagnetic", "kind_of_order_is_decided_in_this_method": false}, "notes_on_the_results": {"notes": ["The plasma frequency is 4.33 eV in the ab plane and 2.27 along c, with a root mean square of 3.77.", "The resistivity times λ is 21.5 × 10⁻¹⁶ Ω m² in the ab plane and 45.8 along c, with a harmonic mean of 26.1.", "The mean plasma frequency is 2.71 eV for the majority spin and 2.61 eV for the minority spin, which add in squares. In these sums the two spins have 0.24 and 0.11 states per eV and atom, with root-mean-square velocities of 5.91 and 8.34 × 10⁵ m/s. With one relaxation time, the current's spin polarisation is 4%, in favour of the majority spin."]}, "run_times": {"this_property": ["r²SCAN+rVV10 single point with band energies, 5 runs (8 atoms, 384 k-points, spin-polarised): from 11 s (bands at 40 k-points) to 31 s (bands at 320 k-points) on 16 vCPUs (AMD EPYC), summing to 1.9 min.", "BoltzTraP2, band interpolation and Boltzmann transport, 3 runs (8 atoms, 8 bands): from 7 s (40 irreducible k-points) to 9 s (225 irreducible k-points) on 4 vCPUs (AMD EPYC), summing to 24 s.", "Together these used 31 vCPU-minutes."]}}